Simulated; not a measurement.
{"formula": "Ce2Zn6Ge3", "space_group": "P-62m", "property": "altermagnetism and spin splitting", "method": {"name": "r²SCAN", "program": "dft", "known_error": "Its classing of a given order agreed with a second analysis for all 137 antiferromagnets in our tests, so it is as sure as the calculated order and structure."}, "notes": ["These values belong to the calculated collinear order, which may well not be the real one, and another order would have others.", "The remaining notes are on the crystal's structure and ground state.", "r²SCAN leaves the 4f electron of trivalent Ce at the Fermi level, which can make an insulator a metal. A partly filled 4f shell has several states in r²SCAN, and a calculation can end in one that is up to 0.1 eV per atom above the lowest.", "r²SCAN can give a metal moments that are too large, or that the real one lacks, and can choose the wrong order."], "caution": "The crystal's structure or ground state is in some doubt; see the notes after the results.", "structure": {"cell": {"a": 7.628, "c": 4.102}, "sites": [["Ce", "2c", "1/3", "2/3", 0], ["Zn", "3f", 0.1884, 0, 0], ["Zn", "3g", 0.7127, 0, 0.5], ["Ge", "3g", 0.3802, 0, 0.5]], "relaxed_in": "r²SCAN", "starting_structure": "a measured one from the Crystallography Open Database"}, "values": {"is_altermagnet": false, "largest_spin_moment_within_a_sphere_μB": 1.01, "best_other_order_less_best_altermagnet_meV_per_magnetic_atom": -99}, "ground_state": {"method": "r²SCAN", "program": "dft", "energy_above_hull_meV_per_atom": 0, "magnetic_order": "antiferromagnetic", "kind_of_order_is_decided_in_this_method": false}, "notes_on_the_results": {"notes": ["In the calculated order, spins are opposed in all of the Ce–Ce pairs at 4.10 Å and in 1/3 at 4.40 Å. The real crystal's pattern can be another.", "It isn't an altermagnet, since a translation takes one spin's atoms to the other's, which makes the two spins' bands the same at every k-point. Of the orders that were searched, the best altermagnet lies 99 meV per Ce higher. That compares the best order of each sort on the structure and k-points of the search's rougher runs, and so leaves out what each gains by relaxing.", "The remaining notes are on the crystal's structure and ground state.", "The magnetic order is undecided, since the states that were compared may fill their orbitals differently.", "In its magnetic order, a distortion strains the crystal by up to 0.2%, which is averaged out in the structure that is given."]}}